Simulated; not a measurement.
{"formula": "C7H10Al3FNO12P3", "space_group": "P-1", "property": "point defect", "of": {"defect": "P vacancy", "site": ["P", "2i", 0.3496, 0.8316, 0.8609]}, "method": {"name": "HSE06 supercell at one k-point, with the atoms held where r²SCAN+rVV10 left them after a search in PBEsol, and corrected for its size", "program": "VASP 6.6.1, with our DFT code for the band gap and the permittivities, and pydefect 0.10.1 for the correction"}, "notes": ["Charges from +3 to −1 were calculated, in a supercell of 74 atoms whose images lie 9.1 Å apart. There, at one mean-value k-point, away from Γ, VASP relaxed 19 defect structures with PBEsol, and then, with r²SCAN+rVV10, the best at each charge that the defect held. A relaxation stops, often at its first step in the second functional, once it is predicted to gain under 4 meV more in the first or 8 meV in the second, and that gain is counted. One that runs out of steps may have up to 50 meV left. The size correction (after Kumagai and Oba) uses a static permittivity of 4.2 to 4.7 by axis. Of three sites it is on the one that is lowest at a charge of +1, by 0.20 and 0.21 eV in PBEsol. Its other charges were started only there, and on another site its levels may differ.", "Only the nearest neighbours are listed, so longer bonds may be left out.", "The remaining notes are on the crystal's structure and ground state.", "The gap in r²SCAN+rVV10 is typically 20 to 30% too narrow, by our tests."], "caution": "Some of these results are doubtful; see the notes after them.", "structure": {"cell": {"a": 9.127, "b": 9.265, "c": 9.326, "alpha": 77.93, "beta": 88.15, "gamma": 87.01}, "sites": [["N", "2i", 0.1557, 0.1174, 0.2872], ["H", "2i", 0.0147, 0.7273, 0.7645], ["H", "2i", 0.0354, 0.0973, 0.1074], ["H", "2i", 0.0495, 0.8417, 0.3757], ["H", "2i", 0.0679, 0.1418, 0.7755], ["H", "2i", 0.0656, 0.425, 0.4084], ["H", "2i", 0.095, 0.0186, 0.6566], ["H", "2i", 0.1834, 0.9656, 0.1517], ["H", "2i", 0.2819, 0.3293, 0.5671], ["H", "2i", 0.3294, 0.9665, 0.345], ["H", "2i", 0.4169, 0.0999, 0.5338], ["Al", "2i", 0.1645, 0.6328, 0.0703], ["Al", "2i", 0.3696, 0.6039, 0.6609], ["Al", "2i", 0.4375, 0.1312, 0.9062], ["C", "2i", 0.0111, 0.0802, 0.7083], ["C", "2i", 0.0818, 0.2433, 0.3018], ["C", "2i", 0.0924, 0.0235, 0.1965], ["C", "2i", 0.127, 0.3241, 0.3993], ["C", "2i", 0.248, 0.2721, 0.4848], ["C", "2i", 0.2761, 0.0675, 0.3658], ["C", "2i", 0.3238, 0.1431, 0.4667], ["P", "2i", 0.189, 0.3909, 0.8957], ["P", "2i", 0.3496, 0.8316, 0.8609], ["P", "2i", 0.3827, 0.6418, 0.321], ["O", "2i", 0.0231, 0.3726, 0.8946], ["O", "2i", 0.1951, 0.7818, 0.9244], ["O", "2i", 0.224, 0.4665, 0.0219], ["O", "2i", 0.2299, 0.4936, 0.7486], ["O", "2i", 0.2452, 0.6561, 0.2286], ["O", "2i", 0.2668, 0.2417, 0.9128], ["O", "2i", 0.3257, 0.6485, 0.4764], ["O", "2i", 0.3488, 0.9985, 0.8131], ["O", "2i", 0.3754, 0.7668, 0.7218], ["O", "2i", 0.46, 0.4904, 0.3219], ["O", "2i", 0.4623, 0.7653, 0.9767], ["O", "2i", 0.4871, 0.7647, 0.2691], ["F", "2i", 0.3957, 0.9993, 0.0807]], "relaxed_in": "r²SCAN+rVV10", "starting_structure": "a measured one from the Crystallography Open Database"}, "values": {"host_band_gap_eV": 5.19, "stable_charges": [2, 1, 0, -1], "transition_levels": [{"charges": "+2/+1", "above_valence_band_eV": 0.68, "below_conduction_band_eV": 4.5}, {"charges": "+1/0", "above_valence_band_eV": 2.75, "below_conduction_band_eV": 2.44}, {"charges": "0/-1", "above_valence_band_eV": 3.49, "below_conduction_band_eV": 1.69}]}, "ground_state": {"method": "r²SCAN+rVV10", "program": "our DFT code", "energy_above_hull_meV_per_atom": 82, "magnetic_order": "none"}, "notes_on_the_results": {"notes": ["VASP then ran HSE06 on four of the defect's structures and on the perfect cell, with the atoms held. Those are the states that were stable in r²SCAN or might become so, and the hybrid hasn't tested any other charge. The valence-band top is the perfect cell's highest level, moved by r²SCAN's step from its k-point to the true top, and the gap of 5.2 eV is HSE06's by our DFT code.", "As the Fermi level rises through the gap, the defect's charge goes from +2 to +1, then 0, then −1. (+2/+1) lies 0.68 eV above the valence-band top and 4.50 eV below the conduction-band bottom. (+1/0) lies 2.75 eV above the valence-band top and 2.44 eV below the conduction-band bottom. (0/−1) lies 3.49 eV above the valence-band top and 1.69 eV below the conduction-band bottom.", "Counting from the valence-band top, the study from r²SCAN+rVV10's energies, in the same gap, has (+2/+1) at 0.84 eV; (+1/0) at 2.55 eV; (0/−1) at 3.57 eV.", "At a charge of +1, one O atom nearby moves 1.8 Å, into the empty site, and then has 2 O at 1.37 to 1.61 Å, and 4 atoms have between them formed 2 O–O bonds of 1.37 to 1.42 Å. At a charge of 0, with one unpaired electron and 81% of the atoms' spin on two O, one O atom nearby moves 2.3 Å, into the empty site, and then has 1 O at 1.41 Å, and 4 atoms have between them formed 2 O–O bonds of 1.41 to 1.47 Å. At a charge of +2, with one unpaired electron and 93% of the atoms' spin on three O, one O atom nearby moves 2.2 Å, into the empty site, and then has 1 O at 1.31 Å, and 4 atoms have between them formed 2 O–O bonds of 1.31 Å. At a charge of −1, one O atom nearby moves 1.6 Å, into the empty site, and then has 2 O at 1.44 to 1.48 Å, while 2 other O atoms move 1.1 to 1.4 Å.", "At a charge of 0, HSE06 leaves a force of 1.4 eV/Å, net of any in the perfect cell, on an atom, so that state might gain up to some tenths of an eV by relaxing.", "At a charge of +3 and −1 at least one starting structure didn't settle, or rearranged the whole cell, and is left out.", "In r²SCAN another spin lay about as low at a charge of +1. The hybrid wasn't run with that spin, so such a charge may be more stable than it seems here.", "In the study in r²SCAN, the last hole at a charge of +2 is bound hardly more deeply, if at all, than one that traps itself in the perfect crystal, which gains 1.27 eV with its self-interaction avoided. So it may belong or pass to the host, and that charge may not be stable. HSE06 often makes so wide a gap too narrow, by a few tenths of an eV or, in the widest, by over 2 eV, so levels may lie further from one edge or both than is given, and one just inside the true gap may be missed."], "on_the_method": {"known_error": "This sort of defect wasn't checked systematically, but donors' levels deeper than 0.1 eV were 0.3 eV from measured ones on average, and anion vacancies' 0.5 eV."}}, "run_times": {"this_property": ["Our DFT code, r²SCAN single point, 2 runs (74 atoms): 9 s (18 k-points) and 24 s (60 k-points) on 16 vCPUs (AMD EPYC).", "Our DFT code, r²SCAN single point with band energies, 3 runs (74 atoms): from 19 s (36 k-points, bands at 4 k-points) to 49 s (18 k-points, bands at 69 k-points) on 16 vCPUs (AMD EPYC), summing to 99 s.", "Our DFT code, HSE06 single point with band energies (74 atoms, 8 k-points, bands at 2 k-points): 6.3 min on 32 vCPUs (Intel Xeon).", "Our DFT code, r²SCAN DFPT Γ-point phonons, permittivity and Born charges with their ground state (74 atoms, 18 k-points, further k-points of its own for the field's response): 4.2 min on 16 vCPUs (AMD EPYC).", "pydefect, finite-size charge corrections, 24 runs: 2 to 3 s each on 4 vCPUs, summing to 56 s.", "Its runs, timed or not, include those on the perfect crystal, and the semilocal search for the defect's structures."]}}